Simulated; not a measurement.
{"formula": "Zn3SeS2", "space_group": "Cc", "property": "point defect", "of": {"defect": "Se vacancy"}, "method": {"name": "DD-RSH-CAM supercell at one k-point, with the atoms held where r²SCAN left them after a search in PBEsol, and corrected for its size", "program": "VASP 6.6.1, with our DFT code for the band gap and the permittivities, and pydefect 0.10.1 for the correction", "known_error": "Seven anion vacancies' levels were 0.2 eV from measured ones on average."}, "notes": ["The remaining notes are on the crystal's structure and ground state.", "The gap in r²SCAN is typically 20 to 30% too narrow, by our tests."], "caution": "Some of these results are doubtful; see the notes after them.", "values": {"host_band_gap_eV": 3.65, "stable_charges": [2, 0, -1, -2], "transition_levels": [{"charges": "+2/0", "above_valence_band_eV": 1.96, "below_conduction_band_eV": 1.69}, {"charges": "0/-1", "above_valence_band_eV": 3.07, "below_conduction_band_eV": 0.58}, {"charges": "-1/-2", "above_valence_band_eV": 3.22, "below_conduction_band_eV": 0.43}]}, "structure": {"cell": {"a": 6.712, "b": 11.63, "c": 6.71, "beta": 109.46}, "sites": [["Zn", "4a", 0, 0.0828, 0], ["Zn", "4a", 0.0152, 0.2437, 0.5009], ["Zn", "4a", 0.0183, 0.4102, 0.0132], ["Se", "4a", 0.386, 0.0848, 0.1288], ["S", "4a", 0.3857, 0.2524, 0.6301], ["S", "4a", 0.3865, 0.417, 0.1297]], "relaxed_in": "r²SCAN", "starting_structure": "a calculated one from the Alexandria database"}, "ground_state": {"method": "r²SCAN", "program": "our DFT code", "energy_above_hull_meV_per_atom": 6, "magnetic_order": "none"}, "notes_on_the_results": {"notes": ["Charges from +2 to −2 were calculated, in a supercell of 48 atoms whose images lie 10.3 Å apart. There, at one mean-value k-point, away from Γ, VASP relaxed 13 defect structures with PBEsol, and then, with r²SCAN, the best at each charge that the defect held. A relaxation stops, often at its first step in the second functional, once it is predicted to gain under 4 meV more in the first or 8 meV in the second, and that gain is counted. One that runs out of steps may have up to 50 meV left. The size correction (after Kumagai and Oba) uses a static permittivity of 8.9.", "VASP then ran DD-RSH-CAM on five of the defect's structures and on the perfect cell, with the atoms held. Those are the states that were stable in r²SCAN or might become so, and the hybrid hasn't tested any other charge. The valence-band top is the perfect cell's highest level, moved by r²SCAN's step from its k-point to the true top, and the gap of 3.7 eV is DD-RSH-CAM's by our DFT code. DD-RSH-CAM's share of exact exchange falls from 100% at short range to 17% at long range, which is the inverse of the crystal's electronic permittivity, and is half way between at 0.4 Å.", "As the Fermi level rises through the gap, the defect's charge goes from +2 to 0, then −1, then −2. (+2/0) lies 1.96 eV above the valence-band top and 1.69 eV below the conduction-band bottom. It takes more than one electron at once (negative U), and there the charge +1 lies 0.33 eV higher. (0/−1) lies 3.07 eV above the valence-band top and 0.58 eV below the conduction-band bottom. (−1/−2) lies 3.22 eV above the valence-band top and 0.43 eV below the conduction-band bottom.", "Counting from the valence-band top, the study from r²SCAN's energies, in HSE06's gap of 3.0 eV, has (+2/0) at 1.55 eV; (0/−2) at 2.57 eV. That puts (+2/0) 1.43 eV and (0/−2) 0.42 eV below HSE06's conduction-band bottom.", "At a charge of +2, its 4 nearest Zn (at first 2.44 Å away) move about 0.55 Å outwards. At a charge of 0, its 4 nearest Zn (at first 2.44 Å away) move by up to 0.4 Å outwards and 0.7 Å inwards. At a charge of −1, with one unpaired electron and 63% of the atoms' spin on four Zn, its 4 nearest Zn (at first 2.44 Å away) move by 0.4 to 0.7 Å inwards. At a charge of −2, its 4 nearest Zn (at first 2.44 Å away) move by 0.4 to 0.6 Å inwards.", "The charge −1 is stable by only 0.08 eV, which is within this method's error, so it may not be stable at all."]}, "run_times": {"this_property": ["Our DFT code, r²SCAN DFPT permittivity and Born charges with their ground state (12 atoms, 4×4×4 k-mesh, further k-points of its own for the field's response): 42 s on 16 vCPUs (AMD EPYC).", "Our DFT code, RPA@r²SCAN dielectric matrix at one q-point with its ground state (12 atoms, 3 k-points, 1,030 empty bands, 150 eV screening cutoff): 44 s on 16 vCPUs (AMD EPYC).", "Our DFT code, DD-RSH-CAM single point (12 atoms, 36 k-points): 2.1 min on 16 vCPUs (AMD EPYC).", "Our DFT code, DD-RSH-CAM's screened stand-in single point with band energies (12 atoms, 36 k-points, bands at 1 k-point): 2.0 min on 16 vCPUs (AMD EPYC).", "Our DFT code, r²SCAN single point (12 atoms, 36 k-points): 7 s on 4 vCPUs (Intel Xeon 6975P-C).", "Our DFT code, HSE06 single point with band energies (12 atoms, 36 k-points, bands at 1 k-point): 80 s on 16 vCPUs (AMD EPYC).", "Our DFT code, r²SCAN single point with band energies (12 atoms, 100 k-points, bands at 4 k-points): 27 s on 4 vCPUs (AMD EPYC).", "Our DFT code, r²SCAN DFPT Γ-point phonons, permittivity and Born charges with their ground state (12 atoms, 4×4×4 k-mesh, further k-points of its own for the field's response): 79 s on 16 vCPUs (AMD EPYC).", "pydefect, finite-size charge corrections, 18 runs: 2 to 3 s each on 4 vCPUs, summing to 38 s.", "Its runs, timed or not, include those on the perfect crystal, and the semilocal search for the defect's structures."]}}